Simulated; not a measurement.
{"material": "amorphous SiO₂/largely crystalline HfO₂ with an oxide layer of 75% Ca and 25% V", "family": "dipole layers between amorphous silica and largely crystalline hafnia", "design": {"dopant": "Ca", "codopant": "V", "share": 25}, "added_cations_1e14_per_cm2": {"Ca": 5.44, "V": 1.81}, "method": "Learned potentials made this structure. NEP89 quenched the two films, and PET-MAD relaxed them, and then, with every mass set to 25 u, melted the middle of the stack at 5000 K, held it at 3200 K for 4.5 ps, cooled it to 1400 K in 9 ps and then to 100 K, and relaxed it. r²SCAN at 500 eV (PAW, Γ point, dipole correction) then relaxed it for up to 12 steps, towards 0.12 eV/Å. Atoms tagged 0 stayed where the potentials put them, and those tagged 2 moved as one body. The undoped stacks' and crystalline oxides' values were calculated beforehand in the DFT code, with the same PAW files. A threshold shift is the vacuum step of a blank, which is the same stack with a layer of HfO₂, less this stack's.", "check_against_measurements": "This method missed its check: for six elements, differences between mean shifts were 0.32 V off, where 0.25 was allowed and predicting no change gives 0.44. That supports a large change's direction, and not its size. The other quantities are unchecked. No measured shift was compared for Ca. No measured shift was compared for V.", "limits": "There is no silicon channel, gate metal or fixed charge, and the layer was put at the interface by hand. The potentials have no explicit long-range electrostatics. PET-MAD's energies favour large dipoles more than r²SCAN's do, so it probably exaggerates differences between layers. The slab's free faces can set its gap. The melt's height is fixed by an assumed volume for each oxide, which the added thickness mostly repeats.", "note": "This is one small glass. Its step scatters from glass to glass by 0.6 to 1.2 V, depending on the layer, so only the mean of many is a prediction. A state's shares are as the DFT code divides it among the atoms, and another division would give other shares.", "zero_of_the_shifts": "The blank only adds HfO₂ to HfO₂, which should shift nothing, yet its vacuum step lies 0.26 ± 0.05 V from that of the stack with no layer, for an unknown cause. So the zero of these shifts is unsure by about that much, and those from the blank were mostly more negative than the measured ones.", "threshold_shift_of_all_cells_V": {"mean": -0.585, "standard_error": 0.078, "cells": 127, "mean_from_the_stack_with_no_layer": -0.326}, "r2SCAN": {"vacuum_step_hafnia_less_silica_eV": -0.616, "slab_gap_eV": 2.687, "highest_filled_state_shares": {"O": 0.95, "Si": 0.0, "Hf": 0.05, "V": 0.0, "Ca": 0.0}, "lowest_empty_state_shares": {"O": 0.21, "Si": 0.0, "Hf": 0.03, "V": 0.75, "Ca": 0.01}, "threshold_shift_V": -1.289, "largest_force_left_eV_per_angstrom": 0.075, "dopants": {"Ca": {"effective_coordination_number": 4.98, "oxygen_bond_angstrom": 2.364, "share_of_its_oxygens_on_Si": 0.27, "share_of_its_oxygens_on_Hf": 0.77}, "V": {"effective_coordination_number": 4.16, "oxygen_bond_angstrom": 1.748, "share_of_its_oxygens_on_Si": 0.0, "share_of_its_oxygens_on_Hf": 0.78}}, "Si_O_Si_bridges": 44, "oxygens_on_one_Si": 8, "O_O_bonds": 0}, "structure_from_the_learned_potentials": {"cell_angstrom": [10.5, 10.5, 29.0], "elements": "O O O O O Si O Si O O O O Si O Si O Si O Si O O O O Si O Si Si Si O Si O O O Si O Si Si O Si Si O O Si O O Si O Si O O O O O O O Si Si O O O O Si O O O O O O Si O O Si O Hf O O O O Hf Hf O O Hf O O Hf O O Hf O Hf O O O O O Hf O Hf O O O O O O O Hf O O O Hf Hf Hf O O Hf O Hf Hf O O O Hf Hf Hf O O O O O O Hf Hf Hf O O Hf O O O O O O Hf V O O O Ca O O O O O Ca Ca O Ca O V Ca O Ca", "tags": "0001011101010110011000000001011011100000001011011100110001011111101111011222212112112211212122221211222212212112211212122211112221121112111112121111111111111111111", "positions_angstrom": [[1.98, 3.914, 8.003], [7.871, 2.614, 8.12], [5.545, 5.747, 6.624], [4.265, 7.59, 9.603], [4.013, 0.08, 6.044], [10.217, 1.018, 11.48], [3.744, 5.316, 10.496], [0.3, 6.21, 10.824], [9.98, 6.447, 5.243], [0.093, 2.121, 12.566], [4.756, 4.007, 8.392], [6.197, 1.1, 11.944], [0.583, 4.335, 8.732], [6.277, 9.179, 10.526], [3.286, 9.197, 12.126], [0.914, 9.46, 8.982], [7.845, 2.907, 6.505], [6.761, 3.414, 13.18], [2.011, 10.5, 9.598], [8.814, 4.104, 5.984], [8.344, 1.584, 5.67], [6.611, 7.559, 8.302], [1.002, 4.284, 5.589], [5.262, 9.753, 6.66], [1.362, 9.98, 6.468], [8.335, 0.04, 6.192], [10.143, 5.045, 6.083], [8.872, 9.685, 13.583], [5.351, 8.254, 6.037], [5.608, 2.569, 12.302], [9.818, 10.134, 12.295], [2.798, 0.661, 8.296], [9.205, 6.37, 10.308], [6.195, 9.962, 11.974], [7.639, 5.424, 14.71], [9.176, 7.733, 5.881], [5.084, 4.227, 6.823], [10.095, 8.07, 7.178], [2.203, 3.553, 6.414], [0.196, 9.522, 7.533], [6.27, 3.27, 6.255], [4.989, 9.603, 8.248], [6.678, 5.091, 13.423], [9.394, 0.018, 7.447], [8.971, 1.351, 10.439], [5.07, 4.551, 9.894], [2.123, 1.965, 6.11], [3.179, 6.843, 10.537], [7.384, 9.464, 12.938], [6.434, 5.49, 9.899], [6.756, 10.362, 6.532], [8.835, 9.25, 5.263], [1.584, 7.043, 10.162], [4.768, 9.587, 12.634], [10.26, 2.956, 8.905], [2.582, 0.539, 6.697], [6.294, 7.138, 6.754], [3.093, 9.832, 10.618], [7.734, 7.048, 6.073], [3.165, 1.062, 15.665], [5.354, 3.304, 10.881], [7.895, 5.412, 10.645], [8.352, 3.866, 10.447], [0.369, 6.187, 12.413], [1.115, 0.912, 10.598], [10.331, 5.324, 7.685], [4.247, 2.622, 13.198], [0.734, 4.75, 10.265], [8.802, 2.643, 9.462], [4.864, 9.842, 17.245], [3.7, 4.014, 6.006], [5.579, 8.471, 9.231], [6.944, 3.397, 17.681], [1.77, 7.305, 22.23], [5.267, 0.622, 23.757], [0.019, 0.935, 21.931], [5.266, 3.429, 23.695], [2.956, 4.981, 16.19], [8.77, 2.054, 22.225], [3.848, 4.302, 14.493], [0.484, 9.904, 19.029], [1.767, 0.622, 23.752], [3.603, 2.666, 19.463], [8.543, 0.502, 17.48], [5.271, 8.682, 23.703], [5.271, 7.306, 22.234], [1.588, 6.768, 20.004], [1.727, 2.359, 20.14], [3.52, 9.97, 23.329], [7.383, 8.338, 15.91], [0.021, 9.972, 23.327], [0.893, 9.967, 16.362], [3.519, 0.936, 21.937], [8.77, 5.869, 23.755], [5.265, 5.868, 23.757], [7.024, 8.714, 21.752], [1.001, 4.186, 16.258], [0.019, 6.188, 21.935], [6.871, 9.952, 16.847], [5.066, 7.472, 20.093], [1.768, 5.868, 23.75], [3.519, 6.189, 21.935], [1.766, 3.429, 23.69], [7.019, 6.19, 21.942], [0.67, 4.762, 18.239], [3.513, 3.458, 21.74], [0.017, 4.718, 23.319], [6.911, 9.139, 18.72], [0.019, 8.709, 21.749], [0.142, 7.631, 17.629], [0.02, 3.086, 19.412], [3.515, 4.719, 23.321], [5.268, 2.054, 22.228], [8.84, 1.996, 20.008], [2.18, 9.658, 13.168], [7.021, 9.972, 23.333], [5.464, 2.241, 20.092], [1.768, 2.054, 22.221], [6.861, 7.062, 18.898], [1.773, 8.68, 23.698], [8.768, 3.43, 23.694], [0.014, 3.46, 21.736], [3.485, 6.666, 19.163], [5.223, 4.568, 17.49], [10.211, 6.323, 19.197], [10.498, 5.718, 15.422], [7.017, 3.463, 21.742], [7.02, 0.939, 21.943], [8.771, 8.681, 23.707], [9.094, 4.582, 19.676], [0.521, 2.313, 17.609], [7.018, 4.719, 23.326], [7.301, 3.464, 19.62], [10.042, 1.028, 16.348], [8.682, 7.397, 20.046], [8.774, 0.623, 23.754], [8.695, 6.845, 15.694], [1.858, 3.61, 14.375], [9.858, 2.903, 15.458], [2.769, 8.404, 18.258], [8.855, 0.318, 14.754], [3.528, 8.712, 21.747], [4.224, 2.782, 17.517], [8.771, 7.308, 22.235], [4.266, 1.001, 16.875], [5.944, 1.174, 16.113], [9.456, 8.28, 14.223], [3.413, 0.842, 18.574], [4.521, 9.706, 19.546], [6.322, 5.16, 19.396], [5.114, 5.496, 13.402], [5.444, 4.045, 15.57], [8.328, 6.378, 17.61], [5.107, 6.604, 17.682], [1.075, 7.746, 13.824], [7.379, 2.83, 15.55], [7.578, 5.702, 12.207], [8.811, 9.951, 19.804], [3.222, 7.547, 12.023], [1.164, 9.024, 17.827], [10.256, 4.126, 13.399], [3.658, 4.688, 19.0], [2.204, 1.469, 13.527]]}, "structure_after_r2SCAN": {"cell_angstrom": [10.5, 10.5, 29.0], "elements": "O O O O O Si O Si O O O O Si O Si O Si O Si O O O O Si O Si Si Si O Si O O O Si O Si Si O Si Si O O Si O O Si O Si O O O O O O O Si Si O O O O Si O O O O O O Si O O Si O Hf O O O O Hf Hf O O Hf O O Hf O O Hf O Hf O O O O O Hf O Hf O O O O O O O Hf O O O Hf Hf Hf O O Hf O Hf Hf O O O Hf Hf Hf O O O O O O Hf Hf Hf O O Hf O O O O O O Hf V O O O Ca O O O O O Ca Ca O Ca O V Ca O Ca", "tags": "0001011101010110011000000001011011100000001011011100110001011111101111011222212112112211212122221211222212212112211212122211112221121112111112121111111111111111111", "positions_angstrom": [[1.98, 3.914, 8.003], [7.871, 2.614, 8.12], [5.545, 5.747, 6.624], [4.262, 7.566, 9.55], [4.013, 0.08, 6.044], [10.193, 1.01, 11.398], [3.741, 5.3, 10.473], [0.304, 6.271, 10.741], [9.98, 6.447, 5.243], [0.04, 2.109, 12.487], [4.756, 4.007, 8.392], [6.156, 1.086, 11.914], [0.583, 4.335, 8.732], [6.252, 9.169, 10.504], [3.259, 9.17, 12.106], [0.914, 9.46, 8.982], [7.845, 2.907, 6.505], [6.744, 3.465, 13.035], [2.015, 10.497, 9.589], [8.814, 4.104, 5.984], [8.344, 1.584, 5.67], [6.611, 7.559, 8.302], [1.002, 4.284, 5.589], [5.262, 9.753, 6.66], [1.362, 9.98, 6.468], [8.335, 0.04, 6.192], [10.143, 5.045, 6.083], [8.871, 9.703, 13.444], [5.351, 8.254, 6.037], [5.591, 2.575, 12.211], [9.804, 10.108, 12.148], [2.798, 0.661, 8.296], [9.215, 6.41, 10.202], [6.157, 9.952, 11.942], [7.531, 5.484, 14.594], [9.176, 7.733, 5.881], [5.084, 4.227, 6.823], [10.095, 8.07, 7.178], [2.203, 3.553, 6.414], [0.196, 9.522, 7.533], [6.27, 3.27, 6.255], [4.989, 9.603, 8.248], [6.629, 5.144, 13.274], [9.394, 0.018, 7.447], [8.937, 1.343, 10.379], [5.079, 4.557, 9.874], [2.123, 1.965, 6.11], [3.176, 6.828, 10.483], [7.373, 9.451, 12.856], [6.439, 5.494, 9.856], [6.756, 10.362, 6.532], [8.835, 9.25, 5.263], [1.605, 7.034, 10.036], [4.745, 9.552, 12.619], [10.26, 2.956, 8.905], [2.582, 0.539, 6.697], [6.294, 7.138, 6.754], [3.093, 9.823, 10.598], [7.734, 7.048, 6.073], [3.144, 1.12, 15.413], [5.388, 3.262, 10.768], [7.915, 5.452, 10.57], [8.382, 3.899, 10.425], [0.377, 6.292, 12.323], [1.122, 0.937, 10.56], [10.331, 5.324, 7.685], [4.206, 2.682, 13.045], [0.717, 4.767, 10.264], [8.796, 2.661, 9.45], [4.861, 9.989, 16.994], [3.7, 4.014, 6.006], [5.568, 8.462, 9.219], [6.888, 3.561, 17.4], [1.745, 7.481, 21.914], [5.243, 0.798, 23.441], [-0.005, 1.111, 21.615], [5.242, 3.605, 23.379], [2.849, 5.222, 15.845], [8.746, 2.231, 21.909], [3.76, 4.437, 14.227], [0.474, 10.082, 18.724], [1.743, 0.798, 23.436], [3.57, 2.833, 19.154], [8.517, 0.655, 17.232], [5.247, 8.858, 23.387], [5.246, 7.482, 21.918], [1.572, 6.963, 19.702], [1.701, 2.526, 19.832], [3.496, 10.146, 23.013], [7.33, 8.424, 15.704], [-0.003, 10.148, 23.011], [0.871, 10.097, 16.059], [3.495, 1.112, 21.621], [8.746, 6.046, 23.439], [5.24, 6.044, 23.441], [6.999, 8.89, 21.436], [0.946, 4.29, 16.013], [-0.005, 6.364, 21.619], [6.852, 10.092, 16.569], [5.05, 7.639, 19.779], [1.744, 6.044, 23.434], [3.495, 6.365, 21.619], [1.741, 3.605, 23.374], [6.994, 6.366, 21.626], [0.653, 4.917, 17.98], [3.488, 3.634, 21.424], [-0.008, 4.894, 23.003], [6.895, 9.31, 18.447], [-0.005, 8.885, 21.433], [0.124, 7.788, 17.333], [-0.008, 3.259, 19.138], [3.491, 4.895, 23.005], [5.244, 2.23, 21.912], [8.81, 2.17, 19.7], [2.141, 9.636, 13.123], [6.996, 10.148, 23.017], [5.44, 2.431, 19.775], [1.744, 2.23, 21.905], [6.844, 7.238, 18.618], [1.748, 8.856, 23.382], [8.744, 3.606, 23.378], [-0.01, 3.636, 21.42], [3.46, 6.838, 18.854], [5.196, 4.738, 17.205], [10.18, 6.484, 18.915], [10.431, 5.806, 15.182], [6.993, 3.639, 21.426], [6.995, 1.116, 21.627], [8.747, 8.857, 23.391], [9.063, 4.753, 19.397], [0.512, 2.469, 17.325], [6.993, 4.896, 23.01], [7.274, 3.644, 19.332], [10.019, 1.157, 16.102], [8.662, 7.581, 19.748], [8.75, 0.799, 23.438], [8.634, 6.923, 15.476], [1.806, 3.636, 14.163], [9.776, 3.026, 15.218], [2.753, 8.571, 17.931], [8.827, 0.381, 14.561], [3.504, 8.888, 21.431], [4.144, 2.947, 17.193], [8.746, 7.484, 21.919], [4.254, 1.139, 16.609], [5.923, 1.315, 15.833], [9.471, 8.33, 14.101], [3.412, 0.994, 18.304], [4.544, 9.88, 19.295], [6.303, 5.34, 19.1], [5.085, 5.569, 13.113], [5.355, 4.176, 15.286], [8.344, 6.497, 17.391], [5.084, 6.763, 17.372], [1.1, 7.702, 13.896], [7.361, 2.967, 15.331], [7.626, 5.754, 12.129], [8.798, 10.121, 19.511], [3.192, 7.525, 11.968], [1.146, 9.181, 17.533], [10.213, 4.161, 13.163], [3.632, 4.859, 18.686], [2.185, 1.494, 13.331]]}, "run_times": ["melt and quench of 2 cells with the learned potential PET-MAD, 64 runs (163 atoms): 2,409 to 5,309 s each on 4 vCPUs (AMD EPYC, Intel Xeon).", "r²SCAN relaxation, 127 runs (163 atoms): 123 to 1,104 s each on 16 vCPUs (AMD EPYC, Intel Xeon).", "HSE06 single point, 4 runs (163 atoms): 705 to 958 s each on 16 vCPUs (AMD EPYC, Intel Xeon)."]}